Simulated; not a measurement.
{"material": "amorphous SiO₂/largely crystalline HfO₂ with an oxide layer of 75% V and 25% Mg", "family": "dipole layers between amorphous silica and largely crystalline hafnia", "design": {"dopant": "Mg", "codopant": "V", "share": 75}, "added_cations_1e14_per_cm2": {"Mg": 1.81, "V": 5.44}, "method": "Learned potentials made this structure. NEP89 quenched the two films, and PET-MAD relaxed them, and then, with every mass set to 25 u, melted the middle of the stack at 5000 K, held it at 3200 K for 4.5 ps, cooled it to 1400 K in 9 ps and then to 100 K, and relaxed it. r²SCAN at 500 eV (PAW, Γ point, dipole correction) then relaxed it for up to 12 steps, towards 0.12 eV/Å. Atoms tagged 0 stayed where the potentials put them, and those tagged 2 moved as one body. The undoped stacks' and crystalline oxides' values were calculated beforehand in the DFT code, with the same PAW files. A threshold shift is the vacuum step of a blank, which is the same stack with a layer of HfO₂, less this stack's.", "check_against_measurements": "This method missed its check: for six elements, differences between mean shifts were 0.32 V off, where 0.25 was allowed and predicting no change gives 0.44. That supports a large change's direction, and not its size. The other quantities are unchecked. No measured shift was compared for V.", "limits": "There is no silicon channel, gate metal or fixed charge, and the layer was put at the interface by hand. The potentials have no explicit long-range electrostatics. PET-MAD's energies favour large dipoles more than r²SCAN's do, so it probably exaggerates differences between layers. The slab's free faces can set its gap. The melt's height is fixed by an assumed volume for each oxide, which the added thickness mostly repeats.", "note": "This is one small glass. Its step scatters from glass to glass by 0.6 to 1.2 V, depending on the layer, so only the mean of many is a prediction. A state's shares are as the DFT code divides it among the atoms, and another division would give other shares.", "zero_of_the_shifts": "The blank only adds HfO₂ to HfO₂, which should shift nothing, yet its vacuum step lies 0.26 ± 0.05 V from that of the stack with no layer, for an unknown cause. So the zero of these shifts is unsure by about that much, and those from the blank were mostly more negative than the measured ones. This layer's mean shift is negative from the blank and positive from the stack with no layer, so the calculation doesn't show which way it moves a threshold.", "threshold_shift_of_all_cells_V": {"mean": -0.154, "standard_error": 0.07, "cells": 122, "mean_from_the_stack_with_no_layer": 0.121}, "r2SCAN": {"vacuum_step_hafnia_less_silica_eV": -1.867, "slab_gap_eV": 1.705, "highest_filled_state_shares": {"O": 0.95, "Si": 0.04, "Hf": 0.0, "V": 0.0, "Mg": 0.02}, "lowest_empty_state_shares": {"O": 0.23, "Si": 0.0, "Hf": 0.02, "V": 0.75, "Mg": 0.0}, "threshold_shift_V": 0.259, "largest_force_left_eV_per_angstrom": 0.077, "dopants": {"Mg": {"effective_coordination_number": 4.14, "oxygen_bond_angstrom": 1.99, "share_of_its_oxygens_on_Si": 0.11, "share_of_its_oxygens_on_Hf": 0.78}, "V": {"effective_coordination_number": 4.15, "oxygen_bond_angstrom": 1.743, "share_of_its_oxygens_on_Si": 0.2, "share_of_its_oxygens_on_Hf": 0.64}}, "Si_O_Si_bridges": 45, "oxygens_on_one_Si": 6, "O_O_bonds": 0}, "structure_from_the_learned_potentials": {"cell_angstrom": [10.5, 10.5, 29.0], "elements": "O O O Si O Si O Si O O O Si Si O Si O Si O O Si O O O Si Si O O O Si Si O Si O Si O Si O Si O Si O O Si O Si O O O O Si O O O O O O O O O O Si O Si O Si O O O O O Si O Hf Hf O Hf O O O O O O Hf O Hf Hf O Hf O Hf O O O O O Hf Hf Hf O O Hf O Hf O O O O Hf Hf O O O Hf O O O Hf O O Hf O O O Hf O O O O O O Hf O Hf O O O Hf O O Hf O O Hf O O O O O V O V Mg O Mg O O O V O O V O V O O O V O O", "tags": "1110100110100011111010010000001110010101011001001011010100111100100011102221121221221211112211121112121211212121221211222122212121112122121212211111111111111111111111111", "positions_angstrom": [[2.359, 5.96, 9.696], [2.639, 3.323, 9.64], [4.319, 0.419, 9.539], [3.048, 6.274, 8.274], [3.707, 4.884, 11.535], [3.704, 4.766, 5.808], [3.866, 1.414, 7.319], [4.48, 0.669, 11.127], [1.171, 9.512, 12.583], [5.513, 8.206, 5.194], [6.703, 4.66, 11.968], [8.765, 9.824, 6.126], [5.03, 0.634, 8.136], [2.208, 0.648, 5.37], [2.328, 9.125, 11.51], [5.996, 0.223, 11.456], [5.679, 7.38, 8.826], [6.027, 8.192, 12.195], [8.462, 1.378, 9.684], [8.962, 6.721, 6.318], [4.257, 8.664, 14.455], [8.94, 5.704, 7.597], [10.147, 10.12, 5.282], [2.513, 5.992, 11.304], [7.987, 1.631, 8.113], [7.657, 6.452, 5.347], [0.04, 3.918, 8.755], [5.44, 9.821, 7.244], [5.764, 9.775, 5.637], [8.961, 4.293, 8.394], [3.544, 10.112, 11.897], [6.533, 9.233, 11.072], [1.026, 1.399, 9.084], [3.611, 1.467, 5.718], [2.461, 5.691, 5.206], [6.564, 4.766, 10.407], [8.666, 0.412, 7.316], [0.937, 3.839, 12.543], [1.766, 6.825, 7.452], [0.972, 10.27, 8.946], [6.324, 6.992, 7.391], [7.985, 4.408, 9.666], [3.952, 3.551, 10.59], [6.371, 1.542, 8.186], [6.106, 6.777, 5.786], [8.115, 9.41, 11.038], [8.414, 3.063, 7.464], [5.112, 5.533, 5.382], [1.97, 9.461, 9.954], [1.471, 6.856, 5.843], [6.094, 8.756, 9.585], [10.039, 9.818, 9.52], [4.819, 0.511, 5.042], [9.534, 9.239, 13.963], [8.879, 8.308, 6.723], [5.349, 3.791, 9.815], [3.632, 4.993, 7.429], [3.628, 3.132, 5.396], [2.728, 7.554, 11.708], [0.563, 3.022, 11.192], [10.43, 10.353, 13.172], [6.087, 6.239, 9.873], [1.202, 9.896, 5.788], [1.726, 8.403, 5.309], [9.062, 0.111, 10.521], [1.096, 9.805, 7.393], [4.09, 7.516, 8.472], [7.354, 10.024, 5.31], [8.315, 2.168, 15.055], [2.255, 3.198, 13.241], [1.047, 2.937, 9.635], [10.402, 6.494, 5.576], [4.132, 9.426, 23.524], [9.389, 9.422, 23.536], [5.279, 0.674, 23.958], [2.542, 9.561, 19.684], [1.556, 4.142, 20.278], [0.352, 2.422, 22.14], [0.476, 9.341, 19.013], [5.604, 5.925, 22.139], [5.275, 4.176, 23.953], [4.533, 6.256, 18.848], [4.128, 5.923, 23.524], [8.135, 2.422, 21.953], [6.51, 2.658, 16.289], [1.47, 0.674, 22.422], [6.959, 4.139, 20.333], [5.584, 0.041, 18.704], [1.493, 5.774, 18.253], [8.308, 5.788, 19.893], [0.355, 9.423, 22.141], [8.13, 5.925, 21.952], [7.348, 9.408, 18.685], [5.173, 8.876, 17.177], [5.17, 3.129, 14.554], [1.464, 7.672, 22.418], [3.536, 1.924, 17.035], [0.524, 4.031, 18.244], [6.95, 7.368, 20.304], [2.838, 0.678, 23.897], [3.487, 9.376, 16.214], [0.032, 7.668, 23.951], [2.844, 5.815, 19.818], [5.274, 7.674, 23.955], [4.309, 1.702, 19.402], [6.687, 0.897, 20.266], [8.093, 0.674, 23.915], [6.003, 7.601, 18.485], [4.129, 2.423, 23.526], [1.965, 0.846, 20.382], [2.878, 5.92, 21.935], [9.639, 5.721, 17.302], [1.466, 4.172, 22.419], [2.883, 9.434, 21.936], [3.271, 0.014, 18.029], [5.61, 9.426, 22.144], [8.127, 2.331, 19.806], [3.995, 4.034, 20.106], [2.835, 4.175, 23.892], [9.386, 2.419, 23.536], [0.35, 5.92, 22.136], [9.518, 7.368, 19.522], [8.089, 7.674, 23.909], [6.72, 4.174, 22.435], [0.032, 4.17, 23.954], [7.586, 2.466, 17.927], [2.882, 2.421, 21.935], [2.082, 8.228, 17.001], [2.836, 7.676, 23.887], [7.072, 9.07, 14.733], [8.97, 9.439, 19.868], [0.217, 1.018, 14.306], [9.384, 5.92, 23.535], [7.313, 4.623, 15.74], [8.088, 4.173, 23.909], [8.139, 9.431, 21.954], [0.439, 7.64, 17.921], [0.036, 0.671, 23.956], [1.977, 7.612, 20.232], [6.724, 0.675, 22.439], [4.614, 9.044, 19.641], [5.609, 2.424, 22.145], [6.719, 7.675, 22.436], [10.232, 3.683, 13.665], [9.736, 0.613, 11.92], [9.406, 0.832, 19.869], [5.015, 3.468, 17.318], [7.384, 7.483, 16.71], [8.079, 5.916, 16.541], [9.69, 8.624, 16.595], [9.938, 2.48, 14.934], [5.553, 4.45, 18.902], [9.465, 4.04, 19.472], [6.087, 4.772, 13.724], [6.01, 6.607, 14.375], [1.216, 5.395, 12.101], [4.155, 2.201, 11.491], [5.795, 8.158, 13.948], [3.037, 0.69, 15.59], [2.687, 3.464, 15.949], [3.465, 3.739, 14.458], [5.477, 1.003, 16.854], [8.687, 8.366, 15.231], [2.104, 2.651, 18.413], [8.859, 6.732, 14.909], [7.108, 5.688, 18.225], [3.011, 2.563, 20.022], [10.452, 3.025, 16.484], [3.664, 5.315, 14.275]]}, "structure_after_r2SCAN": {"cell_angstrom": [10.5, 10.5, 29.0], "elements": "O O O Si O Si O Si O O O Si Si O Si O Si O O Si O O O Si Si O O O Si Si O Si O Si O Si O Si O Si O O Si O Si O O O O Si O O O O O O O O O O Si O Si O Si O O O O O Si O Hf Hf O Hf O O O O O O Hf O Hf Hf O Hf O Hf O O O O O Hf Hf Hf O O Hf O Hf O O O O Hf Hf O O O Hf O O O Hf O O Hf O O O Hf O O O O O O Hf O Hf O O O Hf O O Hf O O Hf O O O O O V O V Mg O Mg O O O V O O V O V O O O V O O", "tags": "1110100110100011111010010000001110010101011001001011010100111100100011102221121221221211112211121112121211212121221211222122212121112122121212211111111111111111111111111", "positions_angstrom": [[2.357, 5.941, 9.686], [2.628, 3.302, 9.65], [4.333, 0.418, 9.544], [3.048, 6.274, 8.274], [3.7, 4.866, 11.519], [3.704, 4.766, 5.808], [3.866, 1.414, 7.319], [4.494, 0.661, 11.129], [1.185, 9.464, 12.555], [5.513, 8.206, 5.194], [6.678, 4.649, 11.946], [8.765, 9.824, 6.126], [5.03, 0.634, 8.136], [2.208, 0.648, 5.37], [2.349, 9.105, 11.481], [6.001, 0.197, 11.478], [5.675, 7.373, 8.819], [6.069, 8.153, 12.172], [8.465, 1.376, 9.679], [8.962, 6.721, 6.318], [4.234, 8.679, 14.308], [8.94, 5.704, 7.597], [10.147, 10.12, 5.282], [2.512, 5.98, 11.286], [7.987, 1.631, 8.113], [7.657, 6.452, 5.347], [0.04, 3.918, 8.755], [5.44, 9.821, 7.244], [5.764, 9.775, 5.637], [8.961, 4.293, 8.394], [3.545, 10.106, 11.884], [6.547, 9.219, 11.055], [1.024, 1.388, 9.067], [3.611, 1.467, 5.718], [2.461, 5.691, 5.206], [6.552, 4.755, 10.384], [8.666, 0.412, 7.316], [0.886, 3.839, 12.469], [1.766, 6.825, 7.452], [0.979, 10.26, 8.937], [6.324, 6.992, 7.391], [7.979, 4.402, 9.661], [3.952, 3.533, 10.576], [6.371, 1.542, 8.186], [6.106, 6.777, 5.786], [8.124, 9.399, 11.009], [8.414, 3.063, 7.464], [5.112, 5.533, 5.382], [1.983, 9.449, 9.935], [1.471, 6.856, 5.843], [6.091, 8.749, 9.578], [10.047, 9.802, 9.503], [4.819, 0.511, 5.042], [9.524, 9.18, 13.868], [8.879, 8.308, 6.723], [5.338, 3.783, 9.789], [3.632, 4.993, 7.429], [3.628, 3.132, 5.396], [2.748, 7.536, 11.691], [0.502, 3.005, 11.146], [10.431, 10.301, 13.107], [6.071, 6.228, 9.863], [1.202, 9.896, 5.788], [1.726, 8.403, 5.309], [9.067, 0.1, 10.489], [1.096, 9.805, 7.393], [4.09, 7.516, 8.472], [7.354, 10.024, 5.31], [8.283, 2.061, 14.857], [2.202, 3.181, 13.147], [1.037, 2.922, 9.608], [10.402, 6.494, 5.576], [4.127, 9.329, 23.286], [9.384, 9.324, 23.298], [5.274, 0.576, 23.72], [2.559, 9.442, 19.368], [1.546, 4.032, 20.042], [0.347, 2.324, 21.902], [0.432, 9.286, 18.881], [5.599, 5.828, 21.901], [5.27, 4.078, 23.715], [4.532, 6.194, 18.631], [4.123, 5.825, 23.286], [8.13, 2.324, 21.715], [6.518, 2.565, 16.061], [1.465, 0.576, 22.184], [6.95, 4.05, 20.097], [5.62, 0.004, 18.451], [1.507, 5.662, 18.015], [8.29, 5.689, 19.656], [0.35, 9.325, 21.903], [8.125, 5.827, 21.715], [7.359, 9.349, 18.46], [5.208, 8.838, 16.935], [5.088, 3.112, 14.417], [1.46, 7.574, 22.18], [3.549, 1.913, 16.805], [0.542, 3.922, 18.065], [6.949, 7.28, 20.066], [2.834, 0.58, 23.659], [3.489, 9.37, 16.08], [0.027, 7.57, 23.713], [2.858, 5.716, 19.584], [5.269, 7.576, 23.717], [4.371, 1.686, 19.18], [6.701, 0.801, 20.055], [8.088, 0.576, 23.677], [6.003, 7.549, 18.258], [4.124, 2.325, 23.288], [2.037, 0.746, 20.128], [2.872, 5.822, 21.697], [9.616, 5.576, 17.128], [1.461, 4.074, 22.181], [2.878, 9.336, 21.698], [3.37, 0.035, 17.831], [5.605, 9.329, 21.907], [8.128, 2.243, 19.583], [3.98, 3.968, 19.898], [2.83, 4.077, 23.654], [9.382, 2.321, 23.298], [0.345, 5.823, 21.898], [9.524, 7.267, 19.34], [8.084, 7.576, 23.672], [6.715, 4.076, 22.197], [0.026, 4.073, 23.716], [7.547, 2.312, 17.716], [2.877, 2.323, 21.697], [2.231, 8.283, 17.224], [2.83, 7.578, 23.649], [7.101, 9.036, 14.672], [8.964, 9.385, 19.666], [0.234, 0.96, 14.244], [9.379, 5.822, 23.297], [7.321, 4.539, 15.516], [8.084, 4.075, 23.671], [8.134, 9.333, 21.716], [0.477, 7.546, 17.855], [0.031, 0.573, 23.718], [1.935, 7.499, 19.981], [6.719, 0.577, 22.201], [4.65, 8.983, 19.39], [5.604, 2.326, 21.908], [6.714, 7.577, 22.198], [10.193, 3.669, 13.601], [9.751, 0.598, 11.882], [9.42, 0.768, 19.677], [5.046, 3.415, 17.099], [7.481, 7.438, 16.584], [8.097, 5.819, 16.348], [9.818, 8.481, 16.44], [9.906, 2.404, 14.8], [5.532, 4.382, 18.693], [9.454, 3.943, 19.271], [6.039, 4.787, 13.683], [5.955, 6.604, 14.385], [1.193, 5.392, 12.058], [4.174, 2.194, 11.49], [5.796, 8.151, 13.91], [3.007, 0.66, 15.399], [2.636, 3.482, 15.822], [3.412, 3.758, 14.33], [5.467, 0.932, 16.576], [8.712, 8.273, 15.136], [2.109, 2.541, 18.196], [8.862, 6.644, 14.745], [7.088, 5.59, 17.989], [3.014, 2.446, 19.797], [10.395, 2.896, 16.359], [3.609, 5.34, 14.176]]}, "run_times": ["melt and quench of 2 cells with the learned potential PET-MAD, 64 runs (169 atoms): 4,422 to 5,879 s each on 4 vCPUs (AMD EPYC).", "r²SCAN relaxation, 128 runs (169 atoms): 109 to 1,428 s each on 16 vCPUs (AMD EPYC, Intel Xeon).", "HSE06 single point, 4 runs (169 atoms): 686 to 1,022 s each on 16 vCPUs (AMD EPYC)."]}